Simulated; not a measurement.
{"formula": "PdS", "space_group": "P4_2/m", "property": "point defect", "of": {"defect": "N on S's site"}, "method": {"name": "r²SCAN supercell at one k-point, searched from several starting structures in PBEsol, corrected for its size, and set against HSE06's band edges", "program": "VASP 6.6.1, with our DFT code for the band edges and the permittivity, and pydefect 0.10.1 for the correction", "known_error": "Twenty-four acceptors' levels were 0.26 eV from measured ones on average, and mostly too deep; formation energies were 0.5 eV off for Schottky and Frenkel pairs, nearly all in halides, and a like calculation of neutral oxygen vacancies was 0.8 eV off."}, "notes": ["Charges from +1 to −1 were calculated, in a supercell of 64 atoms whose images lie 11.3 Å apart. There, at one mean-value k-point, away from Γ, VASP relaxed eight defect structures with PBEsol, and then, with r²SCAN, the best at each charge that the defect held. A relaxation stops, often at its first step in the second functional, once it is predicted to gain under 4 meV more in the first or 8 meV in the second, and that gain is counted. One that runs out of steps may have up to 50 meV left. The size correction (after Kumagai and Oba) uses a static permittivity of 18 to 20 by axis, from our DFT code's perturbation theory with r²SCAN. That functional gives this crystal a direct gap of only 0.29 eV, so the permittivity is a rough one, from a coarse k-mesh that avoids the points of high symmetry.", "N₂ is taken as no richer than at 1000 K and 1 bar, and all else is at 0 K."], "caution": "Some of these results are doubtful; see the notes after them.", "structure": {"cell": {"a": 6.474, "c": 6.636}, "sites": [["Pd", "2c", 0, 0.5, 0], ["Pd", "2e", 0, 0, 0.25], ["Pd", "4j", 0.4681, 0.2573, 0], ["S", "8k", 0.193, 0.3079, 0.2287]], "relaxed_in": "r²SCAN", "starting_structure": "a measured one from the Crystallography Open Database"}, "values": {"host_band_gap_eV": 0.85, "stable_charges": [0, -1], "transition_levels": [{"charges": "0/-1", "above_valence_band_eV": 0.79, "below_conduction_band_eV": 0.06}], "formation_energy_with_fermi_level_at_valence_band_top_eV": {"+1": 3.69, "0": 3.62, "-1": 4.41}, "formation_energy_with_fermi_level_in_mid_gap_eV": 3.62, "growth_for_these_energies": {"favours_the_defect": "most", "chemical_potentials_from_elements_at_0_K_eV": {"N": -1.03, "S": -0.85}, "in_equilibrium_with": ["N₂ gas at 1000 K and 1 bar", "solid Pd₁₆S₇ from the Materials Project"]}, "unpaired_electrons": {"0": 1, "-1": 0}}, "ground_state": {"method": "r²SCAN", "program": "our DFT code", "energy_above_hull_meV_per_atom": 0, "magnetic_order": "none"}, "notes_on_the_results": {"notes": ["Aligned by the mean electrostatic potential, HSE06's valence-band top lies 0.56 eV below r²SCAN's, and its conduction-band bottom 0.14 eV above r²SCAN's, whose gap is 0.15 eV with the supercell's settings. Unless it is said below, a deep level stays put while those edges move, so its depth changes by that edge's shift.", "No positive state was found to be stable in the gap (though the crossing (+1/0) lies only 0.07 eV inside the valence band).", "At a charge of −1, it has 4 Pd at 2.07 to 2.13 Å, where S had 4 Pd at 2.33 to 2.36 Å. At a charge of 0, with one unpaired electron and 60% of the atoms' spin on one N, two Pd and one S, it has 4 Pd at 2.07 to 2.13 Å, where S had 4 Pd at 2.33 to 2.36 Å.", "At a charge of +1 it or the atoms near it can rearrange, but the best such structure that was found misses being stable by 0.07 eV where it comes nearest: it has 1 S at 1.70 Å and 3 Pd at 2.09 to 2.21 Å, where S had 4 Pd at 2.33 to 2.36 Å, and lies 0.8 Å off the site.", "Not every starting structure settled in the search for a distortion that traps a hole at a charge of −1, so a lower state at a charge of 0 may have been missed.", "The level (0/−1) lies inside r²SCAN's own conduction band, and would leave the gap if it moved with that edge to HSE06's. The depth of the level (0/−1) is nearly all the valence-band top's move to HSE06's and the size correction, so it may in truth be shallow. The level (0/−1) lies so near the conduction-band bottom that the charge −1 may not be stable. Only the nearest neighbours are listed, so longer bonds may be left out.", "The remaining notes are on the crystal's structure and ground state.", "In r²SCAN, a gap as narrow as this crystal's is often half the real one, or less."]}, "run_times": {"this_property": ["Our DFT code, r²SCAN single point (16 atoms, 36 k-points): 7 s on 4 vCPUs (Intel Xeon 6975P-C).", "Our DFT code, HSE06 single point with band energies (16 atoms, 54 k-points, bands at 4 k-points): 82 s on 16 vCPUs (AMD EPYC).", "Our DFT code, HSE06 single point (16 atoms, 54 k-points): 77 s on 16 vCPUs (Intel Xeon).", "Our DFT code, r²SCAN single point with band energies (16 atoms, 5×5×5 k-mesh, bands at 4 k-points): 16 s on 4 vCPUs (Intel Xeon Platinum 8488C).", "Our DFT code, r²SCAN DFPT permittivity and Born charges with their ground state (16 atoms, 32 k-points): 11 min on 4 vCPUs (Intel Xeon Platinum 8488C).", "Our DFT code, r²SCAN DFPT Γ-point phonons with their ground state (16 atoms, 32 k-points): 68 min on 4 vCPUs (Intel Xeon Platinum 8259CL).", "pydefect, finite-size charge corrections, 7 runs: 2 to 3 s each on 4 vCPUs, summing to 17 s.", "Its runs, timed or not, include those on the perfect crystal, and any on an element, but not those behind its hull of competing phases."]}}